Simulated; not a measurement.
{"formula": "CaMg2Ag2Sn2", "space_group": "R-3m", "property": "surface energy and work function", "of": {"face": "(1 0 -1 1)", "terminations": ["Sn, with Mg at 0.48 Å beneath it as cut", "Ag, with Ag at 0.50 Å beneath it as cut"]}, "method": {"name": "r²SCAN on a slab", "program": "dft", "known_error": "In our r²SCAN tests, work functions were 0.2 eV too low on average and up to 0.7 (37 faces of 16 crystals), and five elements' mean surface energies within 21% of measurement; compounds' are untested."}, "notes": ["The surface stress is rough: in our test on one face of a metal, it went from 0.8 to 1.9 N/m with the mesh and the thickness.", "The cut breaks 7.5 Ag–Sn (2.81 Å), 7.5 Ca–Ag (3.80 Å), 7.5 Mg–Ag (2.84 Å), 5.0 Ca–Sn (3.33 Å), 5.0 Mg–Sn (3.12 Å) and 2.5 Mg–Mg (3.10 Å) bonds per nm², for the two new faces together.", "The slab's two sides differ, so its energy and stress are their means, and any pair of numbers is in the order of the terminations.", "The slab is bare and stoichiometric. A learned potential (PET-OMat) chose its cut and starting positions, from which r²SCAN relaxed it, with its middle held. A reconstruction may have been missed, and no other thickness was tried.", "The values leave out spin–orbit coupling."], "structure": {"cell": {"a": 4.696, "c": 25.384}, "sites": [["Ca", "3a", 0, 0, 0], ["Mg", "6c", 0, 0, 0.1373], ["Ag", "6c", 0, 0, 0.4379], ["Sn", "6c", 0, 0, 0.2572]], "relaxed_in": "r²SCAN", "starting_structure": "a calculated one from the Alexandria database", "slab": {"atoms": 28, "thickness_A": 16.1, "surface_cell": {"a": 4.7, "b": 8.89, "gamma": 105.3}}}, "values": {"mean_surface_energy_J_per_m2": 0.89, "work_function_eV": [4.28, 4.08], "mean_tensile_surface_stress_averaged_over_directions_N_per_m": 0.7, "outer_atoms_move_out_from_slab_middle_A": [{"Sn": 0.05}, {"Ag": -0.32}]}, "ground_state": {"method": "r²SCAN", "program": "dft", "energy_above_hull_meV_per_atom": 15, "magnetic_order": "none"}, "notes_on_the_results": {"notes": ["Another cut of this face gives 0.83 J/m², as the mean of its two sides."]}, "run_times": {"this_property": ["The learned potential PET-OMat, first guess at the structure, which DFT may not use (7 atoms): 8 s on 4 vCPUs (AMD EPYC).", "The learned potential PET-OMat, screening and relaxations of candidate slabs, 3 runs (at most 112 atoms): from 71 s (1 face) to 8.2 min (14 faces) on 16 vCPUs, summing to 11 min.", "r²SCAN relaxation in a fixed cell, 6 runs (cell with vacuum): from 18 s (14 atoms, 64 k-points, 5 steps) to 3.2 min (56 atoms, 20 k-points, 6 steps) on 16 vCPUs, summing to 12 min.", "r²SCAN single point, 2 runs: 43 s (14 atoms, 144 k-points, cell with vacuum) and 46 s (7 atoms, 1,152 k-points) on 4 vCPUs (Intel Xeon).", "r²SCAN single point, 10 runs: from 39 s (7 atoms, 1,428 k-points) to 3.9 min (56 atoms, 42 k-points, cell with vacuum) on 16 vCPUs, summing to 19 min.", "Together these used 11 vCPU-hours.", "These runs were for 6 cuts of its faces together."]}}